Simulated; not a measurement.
{"step": "CO* → C* + O*", "face": "RuAl(100)", "about": "Part of a network of reactions for the thermal atomic layer deposition of RuAl on itself. The slab was cut from the crystal at rev-vdW-DF2's lattice (a = 2.993 Å), and is 8.8 Å thick, with its lowest 57% of atoms held and Al outermost. In rev-vdW-DF2 it had the lowest surface energy of 8 endings of 5 low-index faces that aren't polar, each in its smallest cell, at chemical potentials midway between those of the film's equilibria with its two neighbouring solids. In rev-vdW-DF2's tests of this slab with Cl, CO and an adatom, a finer k-mesh than the energies' moved an energy of adsorption by up to 0.02 eV (0.9%), a wider cell (where the site was the same) by 0.02 eV (0.9%), and more held layers by 0.02 eV (1.2%), where the percentages are of those energies' mean size.", "method": "Plane-wave PAW DFT in our DFT code. rev-vdW-DF2 made the structures and vibrations, from starts that learned potentials proposed, and r²SCAN+rVV10, optB88-vdW and RPBE are single points on those structures. optB88-vdW is close kin to rev-vdW-DF2, so their agreement shows little, and RPBE has no dispersion, so it binds large fragments too weakly. A star marks what is adsorbed. Each fragment is alone in its cell on a clean face, where a film that grows is crowded and rough. Energies are electronic, with no zero-point energy unless they say so. The slab is Al48Ru36, with its lowest 48 atoms held, in a cell of 1.07 nm² by 22.5 Å, with a dipole correction. Its k-mesh is 2×2 shifted for structures and 3×3 for energies, which are extrapolated from a Gaussian smearing of 0.2 eV. Each energy had a search for lower electronic states. rev-vdW-DF2's also tested for a magnet, and the other methods have spin only where it found one. Wavenumbers are with the slab held still, so by the reduced mass the stretch of a bond to one of its atoms is too low, by up to about half where that atom is much the lighter. Reactants and products are each at their lowest found, and apart, from runs that aren't among those timed here. Free molecules and solids were relaxed in rev-vdW-DF2 too, in cells and meshes of their own, and each method has one cutoff for them and the slab. Atoms count as bonded within 1.22 times the sum of their covalent radii plus 0.1 Å, and hollows of different stacking aren't told apart.", "search": "The learned potential PET-MAD began 18 scans and 40 guesses with the bonds half made, and refined the lowest, which it also tried at 24 other places. Another learned potential climbed from 32 copies of the lowest tops. DFT tried 1 of the lowest paths, and a lower one may exist. Moves between sites and conformers are taken to be faster than the step. One calculator jumped between all these structures, which is the likely cause of any warning on its trajectory's energy.", "known_errors": ["Against 15 barriers of small molecules on Ru, Rh, Ir and NiAl, derived from measurements (three are those of functionals that match molecular beams, one of them RPBE), the mean absolute error was 0.41 eV (46% of the mean size) in rev-vdW-DF2, 0.50 (55%) in r²SCAN+rVV10, 0.35 (39%) in optB88-vdW and 0.16 (18%) in RPBE. On average rev-vdW-DF2 put the 7 from the gas 0.56 eV (77%) too low, the 5 splittings on the surface 0.29 eV (31%) too low and the 3 recombinations 0.28 eV (22%) too high. In rev-vdW-DF2, 29 differences between them of over 0.2 eV (0.87 on average) were 58% off, and 86% had the right sign. So rev-vdW-DF2 missed our pass mark (0.2 eV and 25%, with differences under 50% off and 85% right in sign). RPBE met it. Trends between faces are barely tested. No measured case had a halogen, a precursor or a large ligand, or was on Mo or a silicide.", "A random 162 steps were searched again on PET-MAD alone, about three times as hard and from another seed. In rev-vdW-DF2 its top was over 0.1 eV lower (about 14% of a typical barrier) in 24, and that much higher in 11. Only 10 of the lower ones were converged saddles that lead to the products, and those were at most 0.5 eV lower.", "As a test of the program alone, VASP made r²SCAN+rVV10 single points on the same structures for 1099 steps of smaller fragments without spin. Its barriers differed from our DFT code's by a mean 0.004 eV (0.6% of their mean size), and by at most 0.03."], "outcome": "The top is a saddle that was converged on DFT's forces, with a negative curvature along its mode. DFT relaxations from its two sides gave the structures before and after it. Those could stop at 0.05 eV/Å, so either may be a shelf and no true minimum.", "top_above_the_reactants_eV": {"rev-vdW-DF2": 0.68, "r²SCAN+rVV10": 0.87, "optB88-vdW": 0.61, "RPBE": 1.0, "range": "0.39 eV, 49% of their mean size (0.26 eV without RPBE)"}, "top_above_the_free_molecule_eV": {"rev-vdW-DF2": -0.18, "r²SCAN+rVV10": 0.01, "optB88-vdW": -0.26, "RPBE": 0.41, "range": "0.67 eV, 312% of their mean size (0.27 eV without RPBE)", "signs": "differ, but only by RPBE's"}, "reaction_energy_eV": {"rev-vdW-DF2": -0.47, "r²SCAN+rVV10": -0.29, "optB88-vdW": -0.59, "RPBE": -0.27, "range": "0.32 eV, 79% of their mean size (0.30 eV without RPBE)", "signs": "agree"}, "rates": {"about": "By transition-state theory, at kT/h over the highest in free energy of the top and the two sides, with no tunnelling, diffusion or count of equivalent paths. Where two fragments meet, a constant is per site, and is to be multiplied by both coverages. The adsorbate's atoms vibrate harmonically on a rigid slab, with imaginary modes and those under 50 cm⁻¹ raised to that, which understates the entropy of what is loosely bound.", "°C": [200, 300, 400], "forward": {"rev-vdW-DF2_zero_point_change_to_the_top_eV": -0.04, "rev-vdW-DF2_prefactor_over_the_top_at_300_°C_per_s": "2.0e+11", "log10_rate_constant_per_s": {"rev-vdW-DF2": [4.5, 5.7, 6.5], "r²SCAN+rVV10": [2.5, 4.0, 5.1], "optB88-vdW": [5.3, 6.3, 7.0], "RPBE": [1.1, 2.9, 4.1], "range": [4.2, 3.4, 2.9], "range_without_RPBE": [2.8, 2.3, 1.9]}}, "backward": {"rev-vdW-DF2_zero_point_change_to_the_top_eV": -0.01, "rev-vdW-DF2_prefactor_over_the_top_at_300_°C_per_s": "3.2e+12", "log10_rate_constant_per_s": {"rev-vdW-DF2": [0.4, 2.5, 4.0], "r²SCAN+rVV10": [0.3, 2.5, 4.0], "optB88-vdW": [-0.1, 2.1, 3.7], "RPBE": [-0.9, 1.5, 3.1], "range": [1.3, 1.0, 0.9], "range_without_RPBE": [0.5, 0.4, 0.3]}}, "from_the_gas": {"about": "Of an ideal gas that is trapped at every collision, and then either leaves or takes this step, on 15 sites a nm².", "collisions_per_site_and_s_at_10_Pa": [15000.0, 14000.0, 13000.0], "log10_chance_per_collision": {"rev-vdW-DF2": [-2.2, -2.5, -2.6], "r²SCAN+rVV10": [-4.2, -4.2, -4.1], "optB88-vdW": [-1.3, -1.7, -2.0], "RPBE": [-8.5, -7.7, -7.0], "range": [7.2, 6.0, 5.0], "range_without_RPBE": [2.9, 2.5, 2.1]}}}, "in_rev-vdW-DF2": {"apart": {"CO*": "C to 1 Al", "C*": "C to 4 Al and 1 Ru", "O*": "O to 2 Al"}, "along_the_path": {"before": {"eV_against_the_top_on_the_structures_mesh": -0.52, "parting_C1–O2_Å": 1.47, "bonded": "C to 4 Al and 1 Ru; O to 2 Al"}, "top": {"eV_against_the_top_on_the_structures_mesh": 0.0, "parting_C1–O2_Å": 2.13, "bonded": "C to 4 Al and 1 Ru; O to 2 Al"}, "after": {"eV_against_the_top_on_the_structures_mesh": -0.47, "parting_C1–O2_Å": 3.35, "bonded": "C to 2 Al and 2 Ru; O to 2 Al"}}, "at_the_top": {"bonds_to_the_slab_Å": {"C1–Al(s)": [1.95, 1.95, 2.45, 2.45], "C1–Ru(s)": [2.12], "O2–Al(s)": [1.82, 1.82]}, "bader_charge_e": -3.07, "bader_charges_e": {"C1": -1.63, "O2": -1.44}, "work_function_eV": {"clean": 3.36, "with_it": 4.03}, "d_band_centre_of_the_bonded_atoms_when_clean_eV": -1.24, "largest_move_of_a_slab_atom_Å": 0.25, "wavenumbers_cm-1": "213i 285 380 459 510 666", "structure_Å": "C1 0.00 0.00 0.69; O2 -1.11 -1.66 1.41; Ru(s) -0.28 -0.42 -1.37; Al(s) -2.22 -0.90 0.19; Al(s) 0.02 -2.40 0.19; Al(s) -0.79 1.69 0.16; Al(s) 1.87 -0.08 0.16"}}, "notes": ["No barrier was sought between the gas and its adsorbed state."], "run_times": ["a search for a fragment's poses with the learned potential PET-MAD (86 atoms): 110 s on 16 vCPUs (AMD EPYC).", "a search for a step's saddles with the learned potential PET-MAD (86 atoms): 360 s on 16 vCPUs (AMD EPYC).", "rev-vdW-DF2 search for a saddle and its ends in our DFT code, with the learned potential PET-MAD choosing the steps (86 atoms): 422 s on 16 vCPUs (AMD EPYC).", "rev-vdW-DF2 relaxation of a slab in our DFT code (84 atoms): 28 s on 16 vCPUs (AMD EPYC).", "rev-vdW-DF2 single point on a slab in our DFT code, with a search for lower electronic states, 3 runs (84 to 86 atoms): 15 to 253 s each on 16 vCPUs (AMD EPYC).", "r²SCAN+rVV10 single point on a slab in our DFT code, with a search for lower electronic states, 2 runs (84 to 86 atoms): 132 to 149 s each on 16 vCPUs (AMD EPYC).", "optB88-vdW single point on a slab in our DFT code, with a search for lower electronic states, 2 runs (84 to 86 atoms): 25 to 58 s each on 16 vCPUs (AMD EPYC).", "RPBE single point on a slab in our DFT code, with a search for lower electronic states, 2 runs (84 to 86 atoms): 26 to 37 s each on 16 vCPUs (AMD EPYC).", "searches for saddles and their ends with a learned potential, and not DFT (86 atoms): 22 s on one shared H100.", "rev-vdW-DF2 force constants of an adsorbate by finite differences in our DFT code (86 atoms): 183 s on 16 vCPUs (AMD EPYC)."]}